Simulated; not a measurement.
{"formula": "Cu2GeS3", "space_group": "Imm2", "property": "Seebeck coefficient against doping and temperature", "of": {"carriers": "electrons"}, "method": {"name": "Boltzmann equation at a constant relaxation time, on r²SCAN's bands with spin–orbit coupling", "program": "The DFT code and BoltzTraP2 26.3.1", "known_error": "In our tests on six undoped semimetals at 300 K, it had the wrong sign in four, and missed the measured coefficients by 9 to 177 μV/K. In our tests on 18 doped crystals with gaps under 1 eV in r²SCAN, it missed 76 measured coefficients by 24 μV/K in the median, and nine in ten by under 100."}, "notes": ["BoltzTraP2 interpolated the bands from 325 k-points that symmetry leaves distinct, and misses further points near the edges by about 2 meV.", "Each mass is that of one parabolic band with as many electrons and the same conductivity or Seebeck coefficient. Those are of the electrons alone, and count the undoped crystal's own among them.", "The values without an axis are for grains of all orientations side by side.", "While one sign of carrier conducts, the coefficient depends on how the relaxation time changes with energy, and not on its length. The second set of values has scattering in proportion to the density of states, which in doped crystals missed measurements by more, nearly always falling short, and sometimes had the wrong sign. Among undoped semimetals it had the measured sign in CoSi, NbP, NbAs and TaAs, but on r²SCAN's bands not in Fe₂VAl.", "Doping only moves the Fermi level in the static crystal's bands, which is crude at 10²¹ per cm³. Phonon drag and polarons are left out, and whether the crystal can be so doped or so heated isn't calculated.", "The remaining notes are on the crystal's structure and ground state.", "r²SCAN puts Cu's and Ag's filled d levels too high, so such a compound's gap is typically 0.6 to 1.1 eV too narrow, and can close."], "caution": "Some of these results are doubtful; see the notes after them.", "values": {"net_doping_per_cm3": [1e+18, 1e+19, 1e+20, 1e+21], "seebeck_coefficient_microvolt_per_K": {"300 K": [-8, -29, -90, -31], "600 K": [-40, -47, -99, -60], "900 K": [-51, -54, -84, -82]}, "seebeck_coefficient_with_scattering_by_density_of_states_microvolt_per_K": {"300 K": [-67, -68, -39, -20], "600 K": [-59, -59, -57, -32], "900 K": [-58, -59, -62, -47]}, "seebeck_coefficient_by_axis_microvolt_per_K": {"a": {"300 K": [20, -3, -96, -35], "600 K": [-33, -41, -103, -68], "900 K": [-61, -64, -96, -93]}, "b": {"300 K": [-148, -141, -82, -9], "600 K": [-150, -148, -123, -18], "900 K": [-118, -118, -114, -28]}, "c": {"300 K": [10, -12, -79, -25], "600 K": [17, 9, -55, -41], "900 K": [39, 35, -3, -47]}}, "conductivity_over_relaxation_time_1e18_per_ohm_m_s": {"300 K": [3.5, 3.6, 7.7, 50], "600 K": [8.0, 8.1, 10, 48], "900 K": [13, 13, 15, 46]}, "conductivity_over_relaxation_time_by_axis_1e18_per_ohm_m_s": {"a": {"300 K": [7.0, 7.0, 14, 120], "600 K": [17, 17, 21, 110], "900 K": [29, 29, 32, 110]}, "b": {"300 K": [1.6, 1.9, 5.0, 16], "600 K": [3.2, 3.4, 5.1, 15], "900 K": [4.7, 4.8, 5.8, 14]}, "c": {"300 K": [1.8, 1.9, 3.7, 16], "600 K": [4.1, 4.1, 4.6, 15], "900 K": [6.7, 6.7, 6.8, 14]}}, "undoped_seebeck_coefficient_microvolt_per_K": {"300 K": -6, "600 K": -39, "900 K": -50}, "undoped_seebeck_coefficient_with_scattering_by_density_of_states_microvolt_per_K": {"300 K": -67, "600 K": -59, "900 K": -58}, "undoped_seebeck_coefficient_by_axis_microvolt_per_K": {"a": {"300 K": 23, "600 K": -32, "900 K": -60}, "b": {"300 K": -149, "600 K": -150, "900 K": -118}, "c": {"300 K": 12, "600 K": 18, "900 K": 39}}, "undoped_conductivity_over_relaxation_time_1e18_per_ohm_m_s": {"300 K": 3.5, "600 K": 8.0, "900 K": 13}, "undoped_conductivity_over_relaxation_time_by_axis_1e18_per_ohm_m_s": {"a": {"300 K": 7.0, "600 K": 17, "900 K": 29}, "b": {"300 K": 1.6, "600 K": 3.2, "900 K": 4.7}, "c": {"300 K": 1.8, "600 K": 4.1, "900 K": 6.7}}, "undoped_carriers_of_each_sign_per_cm3": {"300 K": 2.7e+19, "600 K": 7.5e+19, "900 K": 1.5e+20}, "fermi_level_above_the_conduction_band_bottom_eV": {"300 K": [0.04, 0.05, 0.11, 0.35], "600 K": [0.06, 0.06, 0.1, 0.34], "900 K": [0.07, 0.07, 0.1, 0.33]}, "conductivity_mass_in_electron_masses": {"300 K": [0.35, 0.35, 0.38, 0.57], "600 K": [0.41, 0.41, 0.43, 0.59], "900 K": [0.48, 0.48, 0.49, 0.62]}, "seebeck_mass_in_electron_masses": {"300 K": [0.66, 0.67, 0.77, 1.0], "600 K": [0.84, 0.84, 0.89, 1.0], "900 K": [0.94, 0.95, 0.96, 0.99]}, "highest_power_factor_over_relaxation_time_1e10_W_per_m_K2_s": {"300 K": 8.2, "600 K": 23, "900 K": 34}, "doping_at_that_power_factor_per_cm3": {"300 K": 4e+20, "600 K": 5e+20, "900 K": 7e+20}, "seebeck_coefficient_at_that_power_factor_microvolt_per_K": {"300 K": -57, "600 K": -94, "900 K": -100}, "with_a_coefficient_of_at_least_100_microvolt_per_K": {"highest_power_factor_over_relaxation_time_1e10_W_per_m_K2_s": {"600 K": 23}, "doping_at_that_power_factor_per_cm3": {"600 K": 4e+20}, "seebeck_coefficient_at_that_power_factor_microvolt_per_K": {"600 K": -100}}, "overlap_of_these_bands_eV": 0.03}, "structure": {"cell": {"a": 3.748, "b": 11.104, "c": 5.277}, "sites": [["Cu", "4d", 0, 0.3334, 0], ["Ge", "2a", 0, 0, 0.0305], ["S", "2b", 0, 0.5, 0.2591], ["S", "4d", 0, 0.1678, 0.2563]], "relaxed_in": "r²SCAN", "starting_structure": "a calculated one from the Materials Project"}, "ground_state": {"method": "r²SCAN", "program": "dft", "energy_above_hull_meV_per_atom": 11, "magnetic_order": "none"}, "notes_on_the_results": {"notes": ["The undoped crystal's own electrons and holes change the coefficient by 10 μV/K or more up to 10¹⁹ per cm³ at 300 K, up to 10²⁰ at 600 K and up to 10²⁰ at 900 K, and the second set's often at heavier doping and lower temperature too. Those values hang on the overlap, and on giving electrons and holes the same relaxation time. r²SCAN can close a real gap. HSE06 gives these bands a gap of 0.65 eV.", "The bands have an overlap of 0.03 eV, against a gap or overlap of under 0.05 eV without spin–orbit coupling. A narrow gap or an overlap can change much with the method, and these results with it.", "Within 0.3 eV of their bottom, the conduction bands have minima at a point near k = (0, 0.99, 0.27) (2 valleys) and at Γ (one valley, 0.07 eV higher). Here k is in the reciprocal axes of the conventional cell. Valleys with a barrier of under 15 meV between them count as one.", "If the real crystal has a gap, even HSE06 may leave it too narrow or closed, since the structure was relaxed without one, which can move the bonds that set it.", "The undoped values hang on the overlap, and the coefficient above all on the assumption that electrons and holes have the same relaxation time.", "The highest power factor is sought among the dopings of 10¹⁷ to 10²¹ per cm³ that give the coefficient the carriers' own sign, and leave the Fermi level within 0.5 eV of the overlap. At 300 and 600 K its coefficient is under 100 μV/K in size, so the carriers' own conduction of heat would leave a poor thermoelectric."]}, "run_times": {"this_property": ["r²SCAN+SOC single point with band energies, 4 runs (6 atoms, 480 k-points): from 21 s (bands at 26 k-points) to 52 s (bands at 138 k-points) on 16 vCPUs (AMD EPYC), summing to 2.2 min.", "BoltzTraP2, band interpolation and Boltzmann transport (6 atoms, 10 bands, 325 irreducible k-points): 28 s on 4 vCPUs (AMD EPYC).", "BoltzTraP2, band interpolation and search for valleys (6 atoms, 10 bands, 325 irreducible k-points): 23 s on 4 vCPUs (AMD EPYC).", "Together these used 39 vCPU-minutes."]}}